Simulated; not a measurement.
{"formula": "Rb2AuF6", "space_group": "C2/m", "property": "band gap", "method": {"name": "HSE06, without phonons or spin–orbit coupling, but for the values that name the coupling", "program": "dft", "known_error": "We have no test on such magnets, and in our tests on 44 magnetic insulators of 3d metals HSE06 missed the measured gap by 0.7 eV on average."}, "notes": ["Whether the gap is direct is judged in the zone of the magnetic cell, which is twice as large as the crystal's primitive cell and folds its bands.", "That is with the moments along c, and is only an estimate, since a magnet's band edges may be other states in the two methods.", "The remaining notes are on the crystal's structure and ground state.", "r²SCAN can choose the wrong magnetic order, or give one to a crystal that really has none."], "structure": {"cell": {"a": 10.746, "b": 5.869, "c": 4.772, "beta": 89.87}, "sites": [["Rb", "4i", 0.3278, 0, 0.7151], ["Au", "2a", 0, 0, 0], ["F", "4i", 0.1755, 0, 0.2217], ["F", "8j", 0.0735, 0.2396, 0.7728]], "relaxed_in": "r²SCAN", "starting_structure": "a calculated one from the Alexandria database"}, "values": {"band_gap_eV": 2.58, "gap_type": "indirect, but nearly direct", "least_direct_gap_eV": 2.6, "band_gap_with_spin_orbit_eV": 2.54, "sizes_of_the_largest_moments_within_atomic_spheres_μB": {"Au": 0.4, "F": 0.22}}, "ground_state": {"method": "r²SCAN", "program": "dft", "energy_above_hull_meV_per_atom": 0, "band_gap_eV": 1.17, "band_gap_with_spin_orbit_eV": 1.13, "magnetic_order": "antiferromagnetic"}, "notes_on_the_results": {"notes": ["The gap with spin–orbit coupling is HSE06's, less the 0.04 eV that the coupling takes from the gap in r²SCAN on this structure."]}, "run_times": {"this_property": ["HSE06 single point with band energies (18 atoms, 30 k-points, bands at 6 k-points, spin-polarised): 67 s on 16 vCPUs (Intel Xeon)."]}}